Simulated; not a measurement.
{"formula": "TlPbI3", "space_group": "Cmcm", "property": "relaxed structure and ground state", "method": {"name": "rVV10", "program": "VASP 6.6.1", "in_general": "The crystal is relaxed with density functional theory in VASP, a plane-wave PAW code, using rVV10, a nonlocal van der Waals functional, with spin. DFT starts from a learned potential's guess (PET-MAD or PET-OMat) where that lies near the starting structure, and from the starting structure too where the guess goes far. A few collinear magnetic orders are tried wherever a moment survives, and the relaxation keeps the starting symmetry unless such an order lowers it. All this is at 0 K, for perfectly ordered crystals, without zero-point energy, spin–orbit coupling or a Hubbard U. VASP gives the energies, forces and stresses, and our own optimiser moves the atoms and the cell, with the stress corrected for the finite cutoff.", "caveats": ["Spin–orbit coupling, which is left out, may narrow this gap. In our tests on 186 insulators with lead, pooled over methods from PBE and r²SCAN to hybrids and G₀W₀, it took 0.3 eV off the gap in the median, and up to 1.4."]}, "values": {"volume_Å3_per_atom": 41.97, "density_g_per_cm3": 6.27, "formation_energy_eV_per_atom": -0.646, "band_gap_eV": 1.93, "least_direct_gap_eV": 1.93, "magnetic_order": "none"}, "structure": {"cell": {"a": 4.668, "b": 15.039, "c": 11.955}, "sites": [["Tl", "4c", 0, 0.2471, 0.25], ["Pb", "4a", 0, 0, 0], ["I", "4c", 0, 0.9191, 0.25], ["I", "8f", 0, 0.3542, 0.5577]], "relaxed_in": "rVV10", "starting_structure": "a measured one from the Crystallography Open Database", "before_relaxation": {"space_group": "Cmcm", "cell": {"a": 4.625, "b": 14.885, "c": 11.857}, "sites": [["Tl", "4c", 0, 0.2489, 0.25], ["Pb", "4a", 0, 0, 0], ["I", "4c", 0, 0.9224, 0.25], ["I", "8f", 0, 0.3564, 0.5565]]}}, "measured": ["Measured at an unlisted temperature: a = 4.625 Å, b = 14.885 Å and c = 11.857 Å (Zeitschrift für Naturforschung B 32, 975, 1977; COD 7221381). The relaxed volume is 2.8% larger. In the measured cell, the relaxed fractional coordinates put every atom within 0.05 Å of its measured place."], "notes_on_the_results": {"notes": ["Relaxed TlPbI₃: space group Cmcm, 10 atoms in the primitive cell, 41.97 Å³ per atom, 6.27 g/cm³", "Neighbours: Tl has 8 I (2 at 3.48, 4 at 3.61 and 2 at 4.02 Å). Pb has 6 I (2 at 3.23 and 4 at 3.28 Å) [PbI₆ octahedron, angles 87 to 93°]. I1 has 2 Pb at 3.23 Å and 2 Tl at 3.48 Å. I2 has 2 Pb at 3.28 Å (91° apart) and 3 Tl (2 at 3.61 and 1 at 4.02 Å).", "Formation energy: −0.646 eV per atom, from hcp Tl (space group P6_3/mmc), fcc Pb (space group Fm-3m) and solid I₂ (space group Cmce).", "Magnetism: no moments survive from a start with parallel spins.", "Band gap (rVV10): 1.93 eV, direct, at the zone-boundary point k = (0, 1, 0). Spin–orbit coupling, which is left out, may narrow this gap. In our tests on 186 insulators with lead, pooled over methods from PBE and r²SCAN to hybrids and G₀W₀, it took 0.3 eV off the gap in the median, and up to 1.4. Here k is in the reciprocal axes of the conventional cell."]}, "run_times": {"this_calculation": ["VASP, rVV10 single point (10 atoms, 12 k-points, spin-polarised, light settings): 46 s on 16 vCPUs (Intel Xeon).", "The learned potential PET-OMat, finite-difference Hessian to precondition DFT's relaxation, 2 runs (10 atoms): 7 to 9 s each on 4 vCPUs (Intel Xeon).", "VASP, rVV10 relaxation, 2 runs (10 atoms): 3.9 min (12 k-points, 6 steps) and 5.1 min (81 k-points, 3 steps) on 16 vCPUs.", "VASP, rVV10 single point with band energies (10 atoms, 24 k-points, bands at 55 k-points): 3.8 min on 16 vCPUs (AMD EPYC).", "Together these used 3.6 vCPU-hours."]}}